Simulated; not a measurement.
{"conductor": "WC (WC type)", "boundary": "Σ7 (21-30) twin boundary", "disorientation_deg": 38.2, "series": ["The resistance of grain boundaries in WC (WC type): twins by 180° on planes through [0001]", "The resistance of grain boundaries in WC (WC type): twins by 180° about the boundary's normal", "The resistance of the Σ7 (21-30) twin boundary in WC type conductors"], "method": "Landauer transmission at zero bias between two semi-infinite perfect crystals, from plane-wave PAW DFT in our DFT code, in r²SCAN, PBEsol, LAK (the meta-GGA of Lebeda, Aschebrock and Kümmel) and PBEsol+SOC (with spin–orbit coupling), all on one structure. The junction's potential comes from a slab of 140 atoms, with about 25 Å or more of each crystal, k-points that span 57 Å or more, Fermi–Dirac occupations at 300 K and no search for lower electronic states. Each crystal's potential comes from a bulk run of its own. The plane waves fade out smoothly around 390 eV in r²SCAN, 390 eV in PBEsol, 570 eV in LAK and 390 eV in PBEsol+SOC. The conductance per area, G, is averaged over the electrons' energies at 300 K, with the atoms at rest, and is summed over 972 inequivalent k-points in r²SCAN, which the program refined. With G₁ and G₂ the perfect crystals' ballistic conductances, the specific resistance is 1/G − (1/G₁ + 1/G₂)/2, a formula that takes the arriving electrons' directions to be randomised. 1 fΩ m² is 10⁻¹⁵ Ω m². In r²SCAN, PBEsol, LAK and PBEsol+SOC we left out the program's second self-consistent run, at 300 K and on refined k-points.", "structure_found_by": "The clean boundary is flat, ordered and at 0 K. 2,560 trials on interatomic potentials, ranked by the learned potential PET-MAD, proposed its forms, at the crystal's own composition. r²SCAN relaxed the best in a periodic bicrystal, whose boundaries are about 12 Å apart, and this is the lowest that ended soundly, or the simplest that ties with it. It was then set between two perfect crystals at r²SCAN's lattice, which were held at the offset of that bicrystal's grains, and r²SCAN relaxed the 17 Å between them again, in a slab with about 7 Å or more of each.", "tests": "On 15 ordered grain boundaries in 11 conductors, 25 Å of each crystal in the slab changed the resistance by at most 0.5%. Relaxing a region about 10 Å thicker around each of those boundaries changed its resistance by at most 2%. As a second code, SIESTA with TBtrans repeated 200 of our smaller ordered boundaries in PBEsol, on the same structures and by the same formula. Of those, 95 had a guest, and 183 were drawn at random. It gave no result on 2 more. Our DFT code's whole resistance differed from SIESTA's by a median 1.3%, and by at most 20%.", "lab_check": "We found no usable measurement of the resistance of a boundary or fault in such a compound. On elemental metals' clean boundaries this method missed its lab check, as in earlier studies, since real polycrystals resisted up to several times as much.", "results": {"r²SCAN": {"specific_resistance_fOhm_m2": 13.8, "conductance_per_fOhm_m2": 0.05724, "perfect_crystal's_ballistic_conductance_per_fOhm_m2": 0.27, "percent_of_channels_reflected": 78.8, "program's_estimate_of_the_k_sum's_error_in_the_conductance_percent": 0.8}, "PBEsol": {"specific_resistance_fOhm_m2": 12.5, "conductance_per_fOhm_m2": 0.06325, "perfect_crystal's_ballistic_conductance_per_fOhm_m2": 0.3, "percent_of_channels_reflected": 78.9, "program's_estimate_of_the_k_sum's_error_in_the_conductance_percent": 0.8}, "LAK": {"specific_resistance_fOhm_m2": 15.7, "conductance_per_fOhm_m2": 0.04837, "perfect_crystal's_ballistic_conductance_per_fOhm_m2": 0.203, "percent_of_channels_reflected": 76.1, "program's_estimate_of_the_k_sum's_error_in_the_conductance_percent": 0.8}, "PBEsol+SOC": {"specific_resistance_fOhm_m2": 13.7, "conductance_per_fOhm_m2": 0.05769, "perfect_crystal's_ballistic_conductance_per_fOhm_m2": 0.273, "percent_of_channels_reflected": 78.9, "program's_estimate_of_the_k_sum's_error_in_the_conductance_percent": 0.8}}, "range_across_methods_as_percent_of_their_mean": 23.4, "resistivity_that_one_such_boundary_across_a_line_every_10_nm_would_add_uOhm_cm": {"r²SCAN": 138, "PBEsol": 125, "LAK": 157, "PBEsol+SOC": 137}, "copper_calculated_likewise": {"boundary": "Σ5 (210)[001] symmetric tilt boundary", "specific_resistance_fOhm_m2": {"r²SCAN": 0.142, "PBEsol": 0.14, "LAK": 0.146}, "this_boundary's_over_that": {"r²SCAN": 97, "PBEsol": 89, "LAK": 110}}, "the_boundary": {"about": "In r²SCAN, for the clean boundary in the periodic bicrystal. A bond joins unlike atoms within 2.75 Å. An atom is disturbed if its neighbours lie, as a root mean square, over a tenth of the shortest bond from their places in either grain.", "lattice_constants_A": [2.913, 2.913, 2.836], "energy_J_m2": 3.196, "excess_volume_A3_per_A2": 0.12, "repeat's_area_A2": 21.9, "the_boundary's_plane_is": "no mirror or glide plane", "disturbed_atoms_per_nm2": 54.9, "net_bonds_missing_per_nm2": 13.7, "shortest_distances_A": {"bicrystal": {"C–C": 2.69, "C–W": 2.09, "W–W": 2.73}, "bulk": {"C–C": 2.84, "C–W": 2.2, "W–W": 2.84}}}, "its_electrons": {"method": "r²SCAN", "percent_reflected_at_0.15_eV_below_the_Fermi_level_at_it_and_0.15_eV_above": [84, 79, 74], "least_and_most_Bader_charge_e": {"between_the_crystals": {"W": [1.06, 1.75], "C": [-1.51, -1.3]}, "in_the_lower_crystal": {"W": 1.49, "C": -1.49}}}, "structure": {"repeat_in_the_plane_A": [[2.8357, 0.0, 0.0], [0.0, 7.7062, 0.0]], "lower_crystal": {"fills_the_heights_below_A": 2.956, "vectors_A": [[2.8357, 0.0, 0.0], [0.0, 7.7062, 0.0], [0.0, -2.7522, 0.9534]], "atoms_A": [["W", 0.709, 1.522, 4.227], ["C", 2.127, 0.422, 5.499]]}, "atoms_between_A": [["W", 0.709, 4.272, 3.272], ["C", 2.127, 5.926, 3.585], ["W", 0.709, 1.521, 4.234], ["C", 2.127, 3.171, 4.544], ["W", 0.709, 6.48, 5.168], ["C", 2.127, 0.419, 5.504], ["W", 0.709, 3.719, 6.13], ["C", 2.127, 5.377, 6.427], ["W", 0.709, 0.964, 7.103], ["C", 2.127, 2.612, 7.394], ["W", 0.709, 5.937, 7.995], ["C", 2.127, 7.575, 8.401], ["W", 0.709, 3.142, 8.999], ["C", 2.127, 4.814, 9.219], ["W", 0.709, 0.429, 10.068], ["C", 2.127, 2.014, 10.078], ["W", 0.709, 5.413, 10.726], ["C", 2.127, 6.906, 11.243], ["W", 2.127, 2.952, 11.941], ["C", 0.709, 1.385, 12.283], ["W", 2.127, 5.635, 13.047], ["C", 0.709, 4.009, 13.29], ["W", 2.127, 0.721, 13.777], ["C", 0.709, 6.783, 14.195], ["W", 2.127, 3.421, 14.868], ["C", 0.709, 1.769, 15.115], ["W", 2.127, 6.195, 15.81], ["C", 0.709, 4.541, 16.123], ["W", 2.127, 1.223, 16.722], ["C", 0.709, 7.289, 17.064], ["W", 2.127, 3.98, 17.7], ["C", 0.709, 2.323, 18.003], ["W", 2.127, 6.735, 18.654], ["C", 0.709, 5.084, 18.969], ["W", 2.127, 1.777, 19.598], ["C", 0.709, 0.128, 19.92]], "upper_crystal": {"fills_the_heights_above_A": 20.237, "vectors_A": [[-2.8357, 0.0, 0.0], [0.0, -7.7062, 0.0], [0.0, 2.7522, 0.9534]], "atoms_A": [["W", 2.127, 6.184, 15.787], ["C", 0.709, 7.285, 17.059]]}}, "run_times": ["r²SCAN relaxation between two leads, in our DFT code (66 atoms): 61 s on 32 vCPUs (Intel Xeon).", "r²SCAN transmission in our DFT code (140 atoms): 864 s on 32 vCPUs (AMD EPYC).", "PBEsol transmission in our DFT code (140 atoms): 1,872 s on 32 vCPUs (AMD EPYC 9755).", "LAK transmission in our DFT code (140 atoms): 2,970 s on 32 vCPUs (Intel Xeon).", "PBEsol+SOC transmission in our DFT code (140 atoms): 416 s on one H100."]}